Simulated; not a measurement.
{"formula": "InSb", "space_group": "F-43m", "property": "point defect", "of": {"defect": "Sn on Sb's site"}, "method": {"name": "HSE06 supercell at one k-point, with the atoms relaxed from where r²SCAN+rVV10 left them after a search in PBEsol, and corrected for its size, with r²SCAN+rVV10's changes of energy in a larger supercell of 128 atoms", "program": "VASP 6.6.1, with our DFT code for the band gap and the permittivities, our DFT code for the step to the valence-band top, and pydefect 0.10.1 for the correction", "known_error": "Only two deep acceptors' levels were checked, which were 0.06 and 0.13 eV deeper than measured; those tests had no larger supercell and no relaxation in the hybrid. Any check of this hybrid's levels against measurement, here or in the notes, used r²SCAN's step from the supercell's highest filled level to the valence-band top. None was repeated with the hybrid's own step, which is used here. That step is calculated in our DFT code, and is taken to be the same in VASP."}, "notes": ["Charges from +1 to −1 were calculated, in a supercell of 54 atoms whose images lie 13.8 Å apart. There, at one mean-value k-point, away from Γ, VASP relaxed six defect structures with PBEsol, and then, with r²SCAN+rVV10, the best at each charge that the defect held. A relaxation stops, often at its first step in the second functional, once it is predicted to gain under 4 meV more in the first or 8 meV in the second, and that gain is counted. One that runs out of steps may have up to 50 meV left. The size correction (after Kumagai and Oba) uses a static permittivity of 16.0, from our DFT code's perturbation theory with r²SCAN. That functional gives this crystal a direct gap of only 0.12 eV, so the permittivity is a rough one, from a coarse k-mesh that avoids the points of high symmetry.", "Only the nearest neighbours are listed, so longer bonds may be left out.", "The remaining notes are on the crystal's structure and ground state.", "With spin–orbit coupling a gap in r²SCAN+rVV10 is usually too narrow, so it needn't be nearer the real one than the gap without."], "caution": "Some of these results are doubtful; see the notes after them.", "structure": {"cell": {"a": 6.521}, "sites": [["In", "4a", 0, 0, 0], ["Sb", "4c", 0.25, 0.25, 0.25]], "relaxed_in": "r²SCAN+rVV10", "starting_structure": "a measured one from the Crystallography Open Database"}, "values": {"host_band_gap_eV": 0.36, "stable_charges": [0, -1], "transition_levels": [{"charges": "0/-1", "above_valence_band_eV": null, "below_conduction_band_eV": null}]}, "ground_state": {"method": "r²SCAN+rVV10", "program": "our DFT code", "energy_above_hull_meV_per_atom": 0, "magnetic_order": "none"}, "notes_on_the_results": {"notes": ["VASP then relaxed the perfect cell and two of the defect's structures in HSE06, on the same lattice but without dispersion forces. The perfect cell's atoms hardly moved. The valence-band top is the perfect cell's highest level, moved by HSE06's own step from its k-point to the true top, and the gap of 0.4 eV is HSE06's by our DFT code. Spin–orbit coupling is left out, and may narrow that gap by up to a few tenths of an eV. The step from the perfect cell's highest filled level to the valence-band top is 0.17 eV, by two HSE06 runs in our DFT code on r²SCAN+rVV10's structures: the perfect supercell at its one k-point, and the crystal's own cell on a k-mesh. Having only one k-point shifts that level, usually downwards through the exact exchange, and counting the step from it cancels that error.", "A carrier is widely spread in the hybrid. In so small a cell its exchange with itself and the size correction then make its level too deep, so that isn't settled. In our tests such acceptors came out 0.15 to 0.35 eV deeper than measured.", "With r²SCAN+rVV10, VASP also relaxed the states that are stable or nearly so in a larger supercell, of 128 atoms whose images lie 18.4 Å apart, and corrected them likewise. That changed their energies by +0.03 eV at 0 and −0.01 eV at −1. HSE06 wasn't run in that cell, and its energies at those charges are given the same changes.", "As the Fermi level rises through the gap, the defect's charge goes from 0 to −1. (0/−1) isn't settled, and came out 0.12 eV above the valence-band top and 0.25 eV below the conduction-band bottom. No positive state was found to be stable in the gap.", "Counting from the valence-band top, the study from r²SCAN+rVV10's energies, in the same gap, has (0/−1) at 0.07 eV.", "At a charge of −1, it has 4 In at 2.77 Å, where Sb had 4 In at 2.82 Å. At a charge of 0, with one unpaired electron and 33% of the atoms' spin on one Sn and two Sb, it has 4 In at 2.77 to 2.81 Å, where Sb had 4 In at 2.82 Å.", "The defect's own relaxation in HSE06 gained 0.01 eV at 0 and 0.00 eV at −1. At a charge of 0 a carrier has a wide orbital, which in so small a cell gains up to 0.07 eV too much by exchange with itself, so it may be bound that much less.", "The remaining notes are on the crystal's structure and ground state.", "In r²SCAN+rVV10, a gap as narrow as this crystal's is often half the real one, or less."]}, "run_times": {"this_property": ["Our DFT code, r²SCAN single point, 2 runs (2 atoms): 3 s (8×8×8 k-mesh) and 7 s (5×5×5 k-mesh) on 4 vCPUs (Intel Xeon).", "Our DFT code, r²SCAN single point with band energies, 4 runs (2 atoms, 7×7×7 k-mesh): from 4 s (bands at 4 k-points) to 12 s (bands at 2 k-points) on 4 vCPUs (Intel Xeon), summing to 30 s.", "Our DFT code, HSE06 single point (2 atoms, 6×6×6 k-mesh): 5 s on 16 vCPUs (Intel Xeon).", "Our DFT code, HSE06 single point with band energies, 3 runs (2 atoms, 6×6×6 k-mesh, bands at 2 k-points): 9 to 46 s each on 16 vCPUs (Intel Xeon), summing to 65 s.", "Our DFT code, r²SCAN DFPT permittivity and Born charges with their ground state (2 atoms, 5×5×5 k-mesh): 37 s on 4 vCPUs (Intel Xeon).", "Our DFT code, r²SCAN DFPT Γ-point phonons with their ground state (2 atoms, 5×5×5 k-mesh): 40 s on 4 vCPUs (Intel Xeon).", "pydefect, finite-size charge corrections, 8 runs: 2 to 3 s each on 4 vCPUs (AMD EPYC), summing to 17 s.", "Our DFT code, HSE06 single point of the perfect supercell for the step to the valence-band top (54 atoms, 1 k-point): 20 s on 16 vCPUs (Intel Xeon).", "Our DFT code, HSE06 single point with band edges for the step to the valence-band top (2 atoms, 392 k-points): 8 s on 16 vCPUs (Intel Xeon).", "Its runs, timed or not, include those on the perfect crystal, and the semilocal search for the defect's structures."]}}